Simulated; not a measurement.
{"formula": "Ba9In4N", "space_group": "I4/m", "property": "Bader charges", "method": {"name": "r²SCAN, with Bader's analysis of the density", "program": "our DFT code", "known_error": "In our tests on over 100 crystals, our DFT code's and VASP's mean charges of an element differed by 0.01 e in the median, and by about 0.3 e at most, in perchlorates, where our DFT code's match a calculation with all the electrons."}, "notes": ["Sites are numbered by element in the order of the structure's list, and are given only where an element's atoms differ by 0.05 e or more.", "A Bader charge is not an oxidation state: in a salt it's usually smaller, and in an alloy it also counts how the atoms share the space.", "Our own script averages the atoms' charges, and gives any maximum of the density on a bond between two like atoms of a non-metal or metalloid to those atoms.", "Electrons between the atoms, as in an electride, count as an atom's unless the density has a maximum there."], "caution": "The crystal's structure or ground state is in some doubt; see the notes after the results.", "values": {"mean_charges_e": {"Ba": 1.04, "In": -1.87, "N": -1.84}, "charges_of_unlike_sites_e": {"Ba1": 1.18, "Ba2": 0.97, "Ba3": 1.07}, "mean_basin_volumes_Å3": {"Ba": 35.8, "In": 62.5, "N": 20.1}}, "structure": {"cell": {"a": 14.096, "c": 5.958}, "sites": [["Ba", "2a", 0, 0, 0], ["Ba", "8h", 0.1126, 0.3614, 0], ["Ba", "8h", 0.3331, 0.5898, 0], ["In", "8h", 0.1123, 0.7583, 0], ["N", "2b", 0, 0, 0.5]], "relaxed_in": "r²SCAN", "starting_structure": "a calculated one, made by putting other elements into a structure from the Materials Project or the Crystallography Open Database and relaxing it with the learned potential PET-OMat"}, "ground_state": {"method": "r²SCAN", "program": "our DFT code", "energy_above_hull_meV_per_atom": 18, "magnetic_order": "antiferromagnetic"}, "notes_on_the_results": {"notes": ["The remaining notes are on the crystal's structure and ground state.", "DFT often gives a metal weak moments that the real one lacks, so this one's may not be real."]}, "run_times": {"this_property": ["Our DFT code, r²SCAN single point with Bader charges, 2 runs (14 atoms, 160 k-points, spin-polarised): 1.9 to 5.1 min each on 16 vCPUs (AMD EPYC)."]}}